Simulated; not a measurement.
{"formula": "Sr2Ir2Sn", "space_group": "C2/c", "property": "Mössbauer parameters", "of": {"nucleus": "193Ir"}, "method": {"name": "r²SCAN", "program": "dft", "known_error": "These runs use's own PAW data, which differ from the ground state's."}, "notes": ["Spin–orbit coupling is left out, which can move the gradients at and beside Ir and Sn. In our tests it moved some heavy elements' by next to nothing, and Bi's in Bi₂Se₃ by over half.", "Where the asymmetry is near 1, the signs and Vzz's axis say little."], "structure": {"cell": {"a": 10.237, "b": 6.14, "c": 8.073, "beta": 102.3}, "sites": [["Sr", "8f", 0.1459, 0.1376, 0.1421], ["Ir", "8f", 0.1445, 0.3451, 0.5086], ["Sn", "4e", 0, 0.5925, 0.25]], "relaxed_in": "r²SCAN", "starting_structure": "a calculated one from the Open Quantum Materials Database"}, "values": {"sites": {"Ir": {"isomer_shift_mm_per_s": 1.39, "quadrupole_splitting_mm_per_s": -1.76, "Vzz_1e21_V_per_m2": -10.2, "asymmetry": 0.87, "Vzz_axis": "towards a neighbouring Ir"}}}, "ground_state": {"method": "r²SCAN", "program": "dft", "energy_above_hull_meV_per_atom": 0, "magnetic_order": "none"}, "notes_on_the_results": {"notes": ["The parameters are for atoms at rest. Velocities are for the γ ray of 73 keV. The splitting has the sign of eQVzz, for the ground level's tabulated quadrupole moment Q of +751 mb (Stone, IAEA, INDC(NDS)-0833, 2021).", "By Löwdin's projections in the DFT code, Ir's d orbitals hold 8.15 electrons, and dxy + dx²−y² − (dxz + dyz)/2 − dz² is +0.34, with z along the axis of Vzz. These counts move charge from anions to cations, so they compare only between sites with like neighbours, and to about 0.03 electron. A positive imbalance makes Vzz more positive, but uneven p orbitals, which aren't counted, often outweigh it.", "The isomer shift is against Ir metal, from the density at the nucleus by a straight line that is fitted to the measured shifts of 7 sites. So few sites make the known error itself unsure, and five of them are complex ions, which we calculated in salts of our own choice."]}, "run_times": {"this_property": ["r²SCAN single point with electric field gradients (10 atoms, 1,680 k-points): 2.3 min on 16 vCPUs (Intel Xeon).", "r²SCAN single point with electric field gradients on a coarser k-mesh as a check (10 atoms, 784 k-points): 88 s on 4 vCPUs (Intel Xeon).", "r²SCAN single point (10 atoms, 384 k-points): 17 s on 16 vCPUs (AMD EPYC).", "Together these used 47 vCPU-minutes."]}}